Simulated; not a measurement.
{"fragment": "Ru(C2H5)Cp(CO)2", "formula": "RuC9H10O2", "covered_by": "H*, 16 in the cell, or 10.1 a nm²", "abbreviations": {"Cp": "cyclopentadienyl, C5H5"}, "face": "Ru(0001)", "about": "Part of a network of reactions for the thermal atomic layer deposition of Ru on itself. The slab was cut from the crystal at rev-vdW-DF2's lattice (a = 2.711, c = 4.276 Å), and is 6.4 Å thick, with its lowest 50% of atoms held. In rev-vdW-DF2's tests of this slab with Cl, CO and an adatom, a finer k-mesh than the energies' moved an energy of adsorption by up to 0.01 eV (0.5%), a wider cell (where the site was the same) by 0.01 eV (0.6%), and more held layers by 0.07 eV (3.3%), where the percentages are of those energies' mean size.", "method": "Plane-wave PAW DFT in our DFT code. rev-vdW-DF2 made the structures and vibrations, from starts that learned potentials proposed, and r²SCAN+rVV10, optB88-vdW and RPBE are single points on those structures. optB88-vdW is close kin to rev-vdW-DF2, so their agreement shows little. RPBE has no dispersion, so it binds large fragments too weakly, to the slab and to each other. A star marks what is adsorbed. Energies are electronic, with no zero-point energy unless they say so. PET-MAD ran with D3 dispersion. The slab is Ru100, with its lowest 50 atoms held, in a cell of 1.59 nm² by 27.5 Å, with a dipole correction. Its k-mesh is 2×2 shifted for structures and 3×3 shifted for energies, which are extrapolated from a Gaussian smearing of 0.2 eV. Each energy had a search for lower electronic states. rev-vdW-DF2's also tested for a magnet, and the other methods have spin only where it found one. In a bond or a structure the slab's atoms are marked (s) and the layer's (l), and z is from the slab's highest atom under the layer alone. Atoms count as bonded within 1.22 times the sum of their covalent radii plus 0.1 Å, and hollows of different stacking aren't told apart. Wavenumbers are with the slab held still, so by the reduced mass the stretch of a bond to one of its atoms is too low, by up to about half where that atom is much the lighter. The layer is held still too, so the stretch of a heavy atom's bond to one of its light atoms can be several times too low. The layer's copies are spectators, and whatever the equation names is added to them. Every structure has that same count, which stay whole on the slab but are arranged anew, and its energy is taken against the layer alone, as its own search arranged it, which needn't be the lowest way. What is added can squeeze the spectators into the rest of a small cell, which can cost more than on a wide face at this coverage. Only a metal atom that is added, bare or in a complex, may bond to spectators, and not if one of its ligands is their like. Any other bond to one counts as another species, and so as another step. Whether such a layer would form, or last at a process's temperature, isn't tested here.", "the_layer_alone_in_rev-vdW-DF2": {"copies_by_their_bonds": {"H to 3 Ru": 16}}, "known_errors": ["Against 9 binding energies of H, O and small molecules on Ru, Rh and Ir, derived from measurements, the mean absolute error was 0.33 eV (29% of the mean size) in rev-vdW-DF2, 0.49 (43%) in r²SCAN+rVV10, 0.33 (29%) in optB88-vdW and 0.29 (25%) in RPBE. In rev-vdW-DF2, all of them were too strong. RPBE's error is mostly that of NH₃ and two alkanes, which it binds too weakly or not at all. In rev-vdW-DF2, 7 differences between them of over 0.2 eV (0.61 on average) were 25% off, and 100% had the right sign. So rev-vdW-DF2 missed our pass mark (0.2 eV and 25%, with differences under 50% off and 85% right in sign). Trends between faces are barely tested. No measured case had a halogen, a precursor or a large ligand, or was on Mo or a compound.", "In all 26 whole reactions that were checked against tabulated enthalpies (of metal halides, carbonyls and RuO₄), all four methods put the way from the gaseous precursor to the film too far uphill, by a mean 1.6 to 1.9 eV a molecule (47% to 57% of the mean size). Their spread doesn't show this error, and how it's shared among the steps is unknown.", "That check is of clean faces. Among spectators only two values were checked, water's binding among O on Ru and CO's barrier to burning among O on Rh (with 0.44 of a layer, against the measured 0.5), and the mean absolute error was 0.18 eV (20% of the mean size) in rev-vdW-DF2, 0.33 (37%) in r²SCAN+rVV10, 0.18 (21%) in optB88-vdW and 0.27 (30%) in RPBE. These are too few for a pass.", "A lower arrangement may exist. A fragment that is no step's reactant has seldom had such a start.", "Of 161 random states and tops on covered faces, a search twice as long from another seed found one lower by over 0.1 eV for 29 (18%), by 1.12 eV at most, and only a higher one for 25. It found one for 1 of the 2 that had none.", "In 14 random cases with no spin in the narrower cells, VASP's r²SCAN+rVV10 gave the saddles' heights over their two ends within 0.008 eV of this program's on average (1.0% of their mean size), and 0.04 eV at worst."], "search": "The learned potential PET-MAD relaxed 56 starts, and then 32 changes to the lowest. The starts brought the free molecule down onto the layer or into a hole in it, or took its poses from the clean face, so a lower form may lie behind a barrier. Another learned potential relaxed the lowest again. DFT relaxed 7 of the proposed structures. The given state is from one that was taken from the path of a step.", "reaction": "Ru(C2H5)Cp(CO)2(g) → Ru(C2H5)Cp(CO)2*", "its_energy_eV": {"covered": {"rev-vdW-DF2": -2.46, "r²SCAN+rVV10": -2.92, "optB88-vdW": -2.38, "RPBE": 0.03, "range": "2.95 eV, 151% of their mean size (0.54 eV without RPBE)", "signs": "too near zero to tell"}, "clean": {"rev-vdW-DF2": -2.81, "r²SCAN+rVV10": -3.31, "optB88-vdW": -2.64, "RPBE": -0.34}}, "rise_from_the_clean_face_eV": {"rev-vdW-DF2": 0.35, "r²SCAN+rVV10": 0.4, "optB88-vdW": 0.26, "RPBE": 0.38, "range": "0.14 eV, 40% of their mean size (0.14 eV without RPBE)", "signs": "agree"}, "entrance": "PET-MAD pressed the molecule through the layer onto the slab and lifted it off in several ways, and DFT relaxed only the highest point of the lowest one or two, with the height of its centre held and springs that keep its bonds from stretching far, which can raise it. A point whose layer then moved by over 0.8 Å is passed over, so the easiest way in may be lower. It lay 3.1 Å from the slab, and at -0.30 eV against the free molecule in rev-vdW-DF2. So no clear barrier over the gas was seen, but the potential may hide one further in.", "in_rev-vdW-DF2": {"bonded": "Ru to 3 Ru; C to 3 Ru; O to 1 Ru; C to 1 Ru", "bonded_on_the_clean_face": "Ru to 3 Ru; C to 3 Ru (×2); O to 1 Ru (×2)", "bonds_to_the_slab_Å": {"Ru1–Ru(s)": [2.75, 2.84, 3.13], "C19–Ru(s)": [2.07, 2.21, 2.29], "O20–Ru(s)": [2.15], "C21–Ru(s)": [1.95]}, "own_bonds_Å": {"Ru1–C2": 2.23, "C2–C5": 1.51, "Ru1–C9": 2.25, "Ru1–C11": 2.3, "C9–C11": 1.42, "Ru1–C13": 2.32, "C11–C13": 1.43, "Ru1–C15": 2.26, "C13–C15": 1.43, "Ru1–C17": 2.23, "C9–C17": 1.43, "C15–C17": 1.43, "Ru1–C19": 2.06, "C19–O20": 1.27, "Ru1–C21": 2.09, "C21–O22": 1.21}, "bader_charge_e": -0.65, "bader_charges_e": {"Ru1": 0.67, "C2": -0.13, "C5": 0.03, "C9": -0.07, "C11": -0.08, "C13": -0.1, "C15": -0.09, "C17": -0.09, "C19": 0.32, "O20": -1.06, "C21": 0.65, "O22": -1.12}, "work_function_eV": {"the_layer_alone": 5.28, "with_it": 4.47}, "wavenumbers_cm-1": "41 49 61 63 93 106 122 138 143 175 205 216 254 274 302 308 319 335 339 351 379 417 432 483 562 563 575 673 797 811 816 828 850 900 906 925 944 993 998 1015 1041 1050 1109 1146 1211 1244 1320 1340 1348 1358 1404 1407 1410 1430 1437 1638 2850 2912 2972 2991 3014 3130 3138 3146 3155 3167", "to_the_nearest_spectators_Å": ["H14–H(l) 2.17", "H16–H(l) 2.44", "H4–H(l) 2.77"], "structure_Å": "Ru1 0.00 0.00 2.42; C2 -1.05 -1.82 3.16; H3 -1.85 -1.44 3.80; H4 -1.54 -2.27 2.28; C5 -0.20 -2.87 3.85; H6 0.61 -3.25 3.22; H7 -0.84 -3.73 4.12; H8 0.25 -2.50 4.79; C9 -0.06 0.38 4.64; H10 -0.68 -0.21 5.31; C11 -0.44 1.60 4.01; H12 -1.41 2.09 4.10; C13 0.67 2.06 3.24; H14 0.71 2.99 2.67; C15 1.72 1.11 3.37; H16 2.70 1.17 2.89; C17 1.28 0.07 4.25; H18 1.87 -0.79 4.55; C19 1.32 -1.26 1.48; O20 2.34 -1.79 2.02; C21 -1.98 0.32 1.84; O22 -3.01 0.46 2.45; Ru(s) 0.06 -2.01 0.02; Ru(s) -1.29 0.34 0.02; Ru(s) 1.42 0.38 -0.01; Ru(s) 2.83 -2.02 -0.06; H(l) 0.08 4.25 1.02; H(l) 4.11 1.87 1.03; H(l) -3.98 -2.77 1.04"}, "run_times": ["a search for a fragment's layers with the learned potential PET-MAD (138 atoms): 2,236 s on 16 vCPUs (AMD EPYC).", "anneals by molecular dynamics, and relaxations with a learned potential, and not DFT (116 atoms): 110 s on one shared H100.", "relaxations with a learned potential, and not DFT, 2 runs (116 to 138 atoms): 1 to 2 s each on one shared H100.", "rev-vdW-DF2 relaxation of a slab in our DFT code, 12 runs (116 to 138 atoms): 65 to 2,708 s each on 16 vCPUs (AMD EPYC, Intel Xeon).", "rev-vdW-DF2 single point on a slab in our DFT code, with a search for lower electronic states, 5 runs (116 to 138 atoms): 39 to 1,376 s each on 16 vCPUs (AMD EPYC, Intel Xeon).", "a search for a fragment's poses with the learned potential PET-MAD (122 atoms): 853 s on 16 vCPUs (AMD EPYC).", "a search for a fragment's poses among spectators with the learned potential PET-MAD (138 atoms): 1,581 s on 16 vCPUs (AMD EPYC).", "r²SCAN+rVV10 single point on a slab in our DFT code, with a search for lower electronic states, 3 runs (116 to 138 atoms): 326 to 1,310 s each on 16 vCPUs (AMD EPYC, Intel Xeon).", "optB88-vdW single point on a slab in our DFT code, with a search for lower electronic states, 3 runs (116 to 138 atoms): 128 to 436 s each on 16 vCPUs (AMD EPYC, Intel Xeon).", "RPBE single point on a slab in our DFT code, with a search for lower electronic states, 3 runs (116 to 138 atoms): 71 to 213 s each on 16 vCPUs (AMD EPYC, Intel Xeon).", "rev-vdW-DF2 force constants of an adsorbate by finite differences in our DFT code, 4 runs (138 atoms): 1,511 to 4,628 s each on 16 vCPUs (AMD EPYC, Intel Xeon).", "rev-vdW-DF2 relaxation with a molecule's height held in our DFT code, with the learned potential PET-MAD choosing the steps, 2 runs (138 atoms): 418 to 1,193 s each on 16 vCPUs (AMD EPYC).", "a run of our DFT code that needed more memory (138 atoms): 1,839 s on 16 vCPUs (Intel Xeon).", "rev-vdW-DF2 single point on a slab in our DFT code, with a search for lower electronic states (138 atoms): 874 s on 32 vCPUs (AMD EPYC)."]}